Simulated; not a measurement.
{"formula": "Zr2ZnAs", "space_group": "Amm2", "property": "Bader charges", "method": {"name": "r²SCAN, with Bader's analysis of the density", "program": "our DFT code", "known_error": "In our tests on over 100 crystals, our DFT code's and VASP's mean charges of an element differed by 0.01 e in the median, and by about 0.3 e at most, in perchlorates, where our DFT code's match a calculation with all the electrons."}, "notes": ["A Bader charge is not an oxidation state: in a salt it's usually smaller, and in an alloy it also counts how the atoms share the space.", "Our own script averages the atoms' charges, and gives any maximum of the density on a bond between two like atoms of a non-metal or metalloid to those atoms.", "Electrons between the atoms, as in an electride, count as an atom's unless the density has a maximum there."], "structure": {"cell": {"a": 3.84, "b": 3.796, "c": 10.207}, "sites": [["Zr", "2a", 0, 0, 0], ["Zr", "2b", 0.5, 0, 0.2942], ["Zn", "2a", 0, 0, 0.7333], ["As", "2b", 0.5, 0, 0.57]], "relaxed_in": "r²SCAN", "starting_structure": "a calculated one from the Alexandria database"}, "values": {"mean_charges_e": {"Zr": 1.3, "Zn": -0.98, "As": -1.63}, "mean_basin_volumes_Å3": {"Zr": 16.2, "Zn": 18.5, "As": 23.4}}, "ground_state": {"method": "r²SCAN", "program": "our DFT code", "energy_above_hull_meV_per_atom": 56, "magnetic_order": "none"}, "notes_on_the_results": {"notes": ["The remaining notes are on the crystal's structure and ground state.", "Another structure of this formula, one from Alexandria in space group P2_1/m, lies 16 meV per atom below the crystal."]}, "run_times": {"this_property": ["Our DFT code, r²SCAN single point with Bader charges (4 atoms, 2,880 k-points): 50 s on 4 vCPUs (AMD EPYC)."]}}